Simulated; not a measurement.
{"formula": "GaF3", "space_group": "Fd-3m", "property": "elastic stiffness", "method": {"name": "r²SCAN, from the stresses under strains of about 1% with the atoms relaxed, at 0 K", "program": "dft", "known_error": "In our tests of r²SCAN on semiconductors and insulators without moments, the bulk modulus was typically 6% from the measured one (167 crystals), and the shear modulus 4%, mostly too high (57)."}, "notes": ["The constants are the independent ones, in Voigt's notation.", "The first three moduli are a polycrystal's, as Hill's means of Reuss's and Voigt's bounds, and they give the sound speeds and the Debye temperature. The hydrostatic bulk modulus is a single crystal's, in the limit of zero pressure. The minimum conductivity is Cahill's estimate of what vibrations alone would carry in the same solid fully disordered, at high temperature, and isn't the crystal's.", "An elastically stable crystal can still have unstable vibrations.", "The remaining notes are on the crystal's structure and ground state.", "The gap of a halide in r²SCAN is typically 25 to 35% too narrow, by our tests."], "structure": {"origin_choice": 2, "cell": {"a": 10.056}, "sites": [["Ga", "16c", 0, 0, 0], ["F", "48f", 0.3135, 0.125, 0.125]], "relaxed_in": "r²SCAN", "starting_structure": "a calculated one from the Open Quantum Materials Database"}, "values": {"bulk_modulus_GPa": 70.2, "shear_modulus_GPa": 45.6, "young_modulus_GPa": 112, "poisson_ratio": 0.23, "elastically_stable": true, "elastic_constants_GPa": {"C11": 119, "C12": 45.7, "C44": 52.5}, "density_g_per_cm3": 3.31, "hydrostatic_bulk_modulus_GPa": 70.2, "bulk_modulus_bounds_GPa": [70.2, 70.2], "shear_modulus_bounds_GPa": [44.9, 46.2], "universal_anisotropy_index": 0.15, "bulk_over_shear_modulus": 1.54, "young_moduli_along_x_y_z_GPa": [94.1, 94.1, 94.1], "linear_compressibilities_along_x_y_z_per_TPa": [4.74, 4.74, 4.74], "longitudinal_sound_speed_km_per_s": 6.29, "transverse_sound_speed_km_per_s": 3.71, "mean_sound_speed_km_per_s": 4.11, "debye_temperature_K": 487, "minimum_lattice_thermal_conductivity_W_per_m_K": 1.2}, "measured": ["Measured on GaF3 (R-3c): bulk modulus 28 GPa (powder, angle-dispersive X-ray diffraction up to 10 GPa).", "Measured on GaF3 (R-3c): density 4.5 g/cm³.", "Measured on GaF3 (trigonal, R-3c): density 4.47 g/cm³ (heated in F2 at 630 C)."], "ground_state": {"method": "r²SCAN", "program": "dft", "energy_above_hull_meV_per_atom": 17, "magnetic_order": "none"}, "notes_on_the_results": {"notes": ["The remaining notes are on the crystal's structure and ground state.", "The crystal lies 17 meV per atom above another structure of this formula, a measured one (COD 8100893) in space group R-3c."]}, "run_times": {"this_property": ["r²SCAN relaxation in a fixed cell for the elastic constants, 2 runs (16 atoms, 4×4×4 k-mesh, 4 steps): 8 to 12 s each on 16 vCPUs (Intel Xeon).", "r²SCAN relaxation in a fixed cell for the elastic constants (16 atoms, 4×4×4 k-mesh, 1 step): 9 s on 4 vCPUs (Intel Xeon).", "Together these used 5.9 vCPU-minutes."]}}